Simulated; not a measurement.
{"formula": "Sr2PdH4", "space_group": "Pnma", "property": "lattice thermal conductivity", "of": {"temperature_K": 300}, "method": {"name": "the phonons' Boltzmann equation with three-phonon, four-phonon and isotope scattering, and wave-like tunnelling between branches, on forces from r²SCAN", "program": "The DFT code, phono3py 4.13 and FourPhonon 1.3, with our own scripts for the force constants", "known_error": "In our tests near 300 K, some in PBEsol, crystals that were too anharmonic for this method or had imaginary modes came out at 0.3 to 4 times the measured value."}, "notes": ["The crystal is taken as perfectly ordered, and any mixing of its elements on one kind of site, as in a solid solution, would usually lower the conductivity, and greatly if their masses differ widely.", "An element's sites are numbered in the order in which the structure lists them.", "Wavevectors q are in the reciprocal axes of the conventional cell.", "The remaining notes are on the crystal's structure and ground state.", "The gap in r²SCAN is typically 20 to 30% too narrow, by our tests."], "caution": "Some of these results are doubtful; see the notes after them.", "structure": {"cell": {"a": 7.614, "b": 5.49, "c": 9.693}, "sites": [["Sr", "4c", 0.0102, 0.25, 0.1689], ["Sr", "4c", 0.3502, 0.25, 0.9081], ["Pd", "4c", 0.2602, 0.25, 0.5835], ["H", "4c", 0.1766, 0.25, 0.4107], ["H", "4c", 0.4908, 0.25, 0.6013], ["H", "8d", 0.1751, 0.5162, 0.6571]], "relaxed_in": "r²SCAN", "starting_structure": "a calculated one from the Materials Project"}, "values": {"conductivity_W_per_m_K": null}, "ground_state": {"method": "r²SCAN", "program": "dft", "energy_above_hull_meV_per_atom": 0, "magnetic_order": "none"}, "notes_on_the_results": {"notes": ["The conductivity isn't settled, since the calculation gives its phonons a mean width of 12.1% of their frequencies, which is too wide for the method, whose limit is 8%. That width may be the method's error, since the crystal has stiff bonds, with phonons up to 1479 cm⁻¹, and where such bonds swing, as in a molecular ion, this method can overstate four-phonon scattering. Without four-phonon scattering, whose calculated rates are unsure once they are so high, the mean width would be 5.5%. The fitted force constants give no imaginary phonon.", "The solution itself came to 2.03 W/(m K), as a mean over directions. That and the figures below may be far off, and count as no values. In our tests, crystals that were too anharmonic mostly came out at 0.4 to 0.9 times their measured conductivities, but CuI at 4 times. The force constants were fitted to the forces in 50 randomly displaced supercells, with Born charges found by perturbation theory with r²SCAN.", "By direction, the solution came to 1.96 W/(m K) along a, 2.09 along b and 2.04 along c.", "The heat capacity is 1.92 MJ/(m³ K). In displacements as large as classical thermal motion's, the cubic forces are 27% of the harmonic ones. The strongest bonds set that figure, which says little of a loosely held atom. Over all the modes, most of which carry little heat, the phonons' widths are on average 12.1% of their frequencies, and would be 5.5% without four-phonon scattering. Four-phonon collisions make 21% of the scattering of those that carry the heat.", "Half of the heat is carried by phonons below 45 cm⁻¹, and nine tenths below 104, in a spectrum that reaches 1479 and whose widest gap runs from 619 to 1246. Half is carried by free paths of over 22 nm, in modes that hold 0.74% of the heat capacity. Half is carried by phonons that are faster than 2.2 km/s, and half by those that live longer than 9.0 ps. These medians follow whichever modes still carry the heat, so more scattering can raise them.", "By frequency, in steps of 20 cm⁻¹ from zero, the shares of the heat are 10, 31, 29, 13, 6, 5 and 4%, with 2% above 140. By branch, counted from the lowest at each wavevector, the first 6 carry 24, 23, 22, 4, 6 and 2%, and the other 78 together 20%.", "These are the 8 modes with the largest shares of the heat on this mesh of 225 wavevectors, each with its number of equivalent wavevectors, its frequency, speed and lifetime, and their joint share: branch 3 at q = (1/5, 1/9, 1/5), ×8, 53 cm⁻¹, 3.5 km/s, 8.7 ps, 3.2%; branch 3 at q = (0, 0, 1/5), ×2, 29 cm⁻¹, 4.1 km/s, 22 ps, 3.2%; branch 3 at q = (0, 1/9, 1/5), ×4, 41 cm⁻¹, 4.0 km/s, 13 ps, 3.1%; branch 3 at q = (1/5, 1/9, 0), ×4, 47 cm⁻¹, 3.9 km/s, 12 ps, 3.1%; branch 2 at q = (0, 0, 1/5), ×2, 17 cm⁻¹, 2.5 km/s, 52 ps, 2.7%; branch 2 at q = (0, 1/9, 0), ×2, 18 cm⁻¹, 2.6 km/s, 46 ps, 2.5%; branch 1 at q = (0, 1/9, 0), ×2, 17 cm⁻¹, 2.5 km/s, 48 ps, 2.5%; branch 1 at q = (0, 0, 1/5), ×2, 16 cm⁻¹, 2.3 km/s, 55 ps, 2.4%. The modes nearest Γ also stand for the longer waves that the mesh misses, so their shares, and those of the lowest frequencies, depend on the mesh. The four-phonon rates are sampled at random, so the lifetime and share of a mode that is scattered mostly that way can be far off.", "It would be 26% higher without four-phonon scattering, 1% higher with one isotope of each element, and the same by relaxation times, which treat every collision as resisting the flow. Tunnelling between modes gives 13% of it, or 0.27 W/(m K), which is left out of the shares of the heat above. Our own correction for the longest sound waves, which phono3py's mesh samples poorly, gives 15% of the conductivity. In grains of 100 nm, whose walls scatter every phonon, it is 1.58 W/(m K), or 78% as much. That includes 0.27 W/(m K) of tunnelling, which was calculated again with the walls' scattering added to the modes' widths. Of the heat in those grains, tunnelling aside, half is carried below 51 cm⁻¹ and nine tenths below 114, and the lowest three branches carry 60%. With tunnelling, the conductivity within such a grain is 1.56 W/(m K) along a, 1.62 along b and 1.54 along c. Tunnelling isn't calculated again for the mean values without four-phonon scattering and with one isotope of each element, but is held at 0.27 W/(m K).", "By the fitted force constants, the lowest optical mode at Γ is 59 cm⁻¹, moving the atoms mostly along a, with 59% of its kinetic energy on Sr (46% on Sr2 and 12% on Sr1) and 41% on Pd; and the lowest mode of the waves that double the cell, at q = (0, 0, 1/2), is 38 cm⁻¹, moving the atoms mostly along a, with 60% of its kinetic energy on Sr (35% on Sr2 and 26% on Sr1) and 38% on Pd. Under 40 cm⁻¹ the fit can be off by tens of cm⁻¹, and can hide a weak instability. A mode can be low because its atoms are heavy, so these shares needn't show which atom is held most loosely.", "At 300 K its phonons are strongly damped. Heat then also shifts their frequencies, which is left out, and can change the value by a third or more. The widths and the four-phonon share may be too high, and the conductivity too low, since the crystal has stiff bonds, with phonons up to 1479 cm⁻¹, and where such bonds swing, as in a molecular ion, this method can overstate four-phonon scattering. Hydrogen's zero-point motion is large, and its effect on the force constants is left out. In our test, r²SCAN gave LiH 1.5 times its measured conductivity, and NaH 3 times a pressed pellet's.", "A separate calculation of its harmonic spectrum, by frozen waves, found no imaginary mode at its own wavevectors."]}, "run_times": {"this_property": ["Drawing of randomly displaced supercells: 3 s on 4 vCPUs (AMD EPYC).", "r²SCAN single point, 54 runs: from 11 s (112 atoms, 3 k-points) to 56 s (140 atoms, 9 k-points) on 16 vCPUs, summing to 21 min.", "r²SCAN DFPT permittivity and Born charges with their ground state (28 atoms, 54 k-points, further k-points of its own for the field's response): 29 s on 16 vCPUs (AMD EPYC).", "phono3py and FourPhonon, phonon Boltzmann transport with three-phonon scattering and randomly sampled four-phonon processes, after a fit of force constants to given forces (28 atoms, 225 three-phonon q-points): 5.5 min on 16 vCPUs (AMD EPYC).", "Together these used 7.1 vCPU-hours."]}}